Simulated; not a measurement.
{"formula": "Pt5Ag2ZnB2", "space_group": "P4/mbm", "property": "relaxed structure and formation energy", "method": {"name": "r²SCAN", "program": "our DFT code", "known_error": "On alloys and other crystals with few anions or none in our tests, it missed measured formation enthalpies by 0.05 eV per atom and volumes by 1.5% on average. Its competing phases and elements may have used any of our builds. Put on one zero, their energies agreed within 0.13 meV per atom in nine of ten, but about one magnetic run in fifty ended in another state."}, "notes": ["A learned potential took the relaxation's first steps, and DFT finished it. No distortion of lower symmetry was looked for, except any that an order of spins or orbitals brings, so the crystal may be unstable against one.", "The values with spin–orbit coupling rest on a further run, with no atom moved. All the others leave it out. In our tests on six compounds, our DFT code and VASP differed by 0.01 eV per atom on average in the coupling's effect on the formation energy.", "The hull is built from a list of measured and predicted phases of these elements, in the same method. Most of those were relaxed by a learned potential and then loosely by DFT, which in a few left the potential's cell as it was.", "In our tests the cohesive energies of 22 transition metals missed by 0.4 eV per atom on average, and a compound carries its elements' errors in proportion.", "The states at the Fermi level are averaged over about 0.1 eV.", "A label such as Pt1 counts that element's sites, in the structure's order.", "Our list of phases has no other structure of this formula, so none was compared."], "structure": {"cell": {"a": 9.928, "c": 2.803}, "sites": [["Pt", "2c", 0, 0.5, 0.5], ["Pt", "8j", 0.0527, 0.2214, 0.5], ["Ag", "4g", 0.188, 0.688, 0], ["Zn", "2a", 0, 0, 0], ["B", "4g", 0.3702, 0.8702, 0]], "relaxed_in": "r²SCAN", "before_relaxation": {"source": "a calculated one from the Alexandria database", "space_group": "P4/mbm", "cell": {"a": 10.01, "c": 2.833}, "sites": [["Pt", "2c", 0, 0.5, 0.5], ["Pt", "8j", 0.0538, 0.2217, 0.5], ["Ag", "4g", 0.1874, 0.6874, 0], ["Zn", "2a", 0, 0, 0], ["B", "4g", 0.3699, 0.8699, 0]]}}, "values": {"formation_energy_eV_per_atom": -0.251, "energy_above_hull_meV_per_atom": 52, "cohesive_energy_eV_per_atom": 5.05, "band_gap_eV": 0.0, "states_at_fermi_level_per_eV_per_atom": 0.27, "unenhanced_sommerfeld_coefficient_mJ_per_K2_per_mol_of_atoms": 0.64, "density_g_per_cm3": 15.37, "volume_Å3_per_atom": 13.81, "magnetic_order": "none", "formation_energy_with_spin_orbit_eV_per_atom": -0.223, "band_gap_with_spin_orbit_eV": 0.0, "states_at_fermi_level_with_spin_orbit_per_eV_per_atom": 0.28, "dimensions_of_bonding": 3, "is_polar": false, "nearest_neighbours_Å": {"Pt–B": 2.18, "Ag–B": 2.56, "Pt–Zn": 2.66}, "neighbours": {"Pt1": "4 B at 2.30 Å, 6 Pt (2 at 2.80 and 4 at 2.81 Å) and 4 Ag at 2.99 Å", "Pt2": "2 B at 2.18 Å (80° apart), 2 Zn at 2.66 Å, 3 Pt (2 at 2.80 and 1 at 2.81 Å) and 4 Ag (2 at 2.91 and 2 at 2.95 Å)", "Ag": "1 B at 2.56 Å, 2 Ag at 2.80 Å and 10 Pt (4 at 2.91, 4 at 2.95 and 2 at 2.99 Å)", "Zn": "8 Pt at 2.66 Å and 2 Zn at 2.80 Å", "B": "6 Pt (4 at 2.18 and 2 at 2.30 Å) and 1 Ag at 2.56 Å"}, "shortest_distances_of_other_pairs_Å": {"Ag–Zn": 3.62}, "lowest_mixture_of_other_formulas": [{"formula": "Pt9Zn3B4", "space_group": "P-62c", "share_of_atoms": 0.533, "formation_energy_eV_per_atom": -0.407, "structure_is_by_analogy": true}, {"formula": "Pt3AgB", "space_group": "C2/m", "share_of_atoms": 0.333, "formation_energy_eV_per_atom": -0.258, "structure_is_from": "OQMD"}, {"formula": "Ag", "share_of_atoms": 0.133}], "energy_above_that_mixture_meV_per_atom": 52}, "notes_on_the_results": {"notes": ["The formation energy is relative to fcc Pt, fcc Ag, hcp Zn and α-rhombohedral B.", "No lower state came from starting with parallel spins."]}, "run_times": {"relaxation_and_ground_state": ["The learned potential PET-MAD, first guess at the structure, which DFT may not use (20 atoms): 10 s on 4 vCPUs (Intel Xeon).", "Our DFT code, r²SCAN single point, 4 runs (20 atoms): from 13 s (112 k-points, light settings) to 28 s (112 k-points, spin-polarised, light settings) on 4 vCPUs (AMD EPYC), summing to 88 s.", "Our DFT code, r²SCAN single point (20 atoms, 324 k-points): 17 s on 16 vCPUs (Intel Xeon).", "Our DFT code, r²SCAN relaxation, 2 runs (20 atoms): 16 s (144 k-points, 6 steps) and 46 s (324 k-points, 4 steps) on 16 vCPUs (Intel Xeon).", "Our DFT code, r²SCAN single point with band energies (20 atoms, 162 k-points, bands at 114 k-points): 37 s on 16 vCPUs (Intel Xeon).", "Our DFT code, r²SCAN single point with density of states (20 atoms, 90 k-points, 720-point k-mesh for the density of states): 22 s on 16 vCPUs (Intel Xeon).", "Our DFT code, r²SCAN+SOC single point with density of states (20 atoms, 90 k-points, 720-point k-mesh for the density of states): 33 s on 16 vCPUs (AMD EPYC).", "Together these used 52 vCPU-minutes."]}}